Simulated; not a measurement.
{"formula": "Cr3Fe2Si2", "space_group": "R3m", "property": "magnetic moments under pressure", "method": {"name": "r²SCAN, from cells of slightly less and more volume with the shape and atoms relaxed, at 0 K", "program": "dft", "known_error": "In our tests of r²SCAN on three strongly magnetic metals, the net moment's fall with pressure was within 12% of the measured one in two of them, but three times too small in YFe₂, and in 29 crystals whose d ln m/d ln V was 1 or more, another meta-GGA found no magnetic order in half, and typically differed by a factor of two in the rest."}, "notes": ["r²SCAN can give V, Cr or Mn moments that are too large, or that the real metal lacks, and may then make it far too soft. In one test, on ten metals in which a third or more of the atoms were of those elements and had at least 1 μB, three bulk moduli were 24 to 43% below the measured ones, and the rest within 18%.", "The remaining notes are on the crystal's structure and ground state.", "r²SCAN puts the magnetic metals Cr, Fe and Co too low in energy beside many of their compounds, so one that has been made can seem unstable, most of all where that element is among its competing phases.", "r²SCAN can give a metal moments that are too large, or that the real one lacks, and can choose the wrong order."], "structure": {"cell": {"a": 3.958, "c": 17.356}, "sites": [["Cr", "3a", 0, 0, 0], ["Cr", "3a", 0, 0, 0.2836], ["Cr", "3a", 0, 0, 0.5717], ["Fe", "3a", 0, 0, 0.1416], ["Fe", "3a", 0, 0, 0.718], ["Si", "3a", 0, 0, 0.4246], ["Si", "3a", 0, 0, 0.8555]], "relaxed_in": "r²SCAN", "starting_structure": "a calculated one from the Open Quantum Materials Database"}, "values": {"log_moment_slope_with_log_volume": 4.13, "hydrostatic_bulk_modulus_GPa": 157}, "ground_state": {"method": "r²SCAN", "program": "dft", "energy_above_hull_meV_per_atom": 134, "magnetic_order": "ferrimagnetic"}, "notes_on_the_results": {"notes": ["With 2% less and more volume (steps of 0.02 in ln V), and the shape and atoms relaxed, in the same magnetic order, the pressure changes by +3.22 and −3.04 GPa, which is a bulk modulus of 157 GPa. Each 1% of volume changes a by 0.33% and c by 0.34%.", "The integral of the spin density's size, which is 1.10 μB per atom, changes by −8.84% when squeezed and by +7.67% when stretched, so d ln m/d ln V is 4.13. The net moment changes by −0.124 and +0.077 μB per formula unit."]}, "run_times": {"this_property": ["r²SCAN relaxation in a fixed cell, 5 runs (7 atoms, 1,323 k-points, spin-polarised): from 25 s to 44 s (both of those: 4 steps) on 16 vCPUs (Intel Xeon), summing to 2.5 min."]}}